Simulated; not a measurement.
{"formula": "Y3Rh7P4", "space_group": "C2/m", "property": "electric field gradients and quadrupole couplings", "method": {"name": "r²SCAN", "program": "dft", "known_error": "In our tests on 74 crystals, 83 quadrupole couplings of various elements lay typically 10% from the measured ones, and within 25% four times in five, though small ones can be far off."}, "notes": ["The gradients are for atoms at rest. Vzz is the tensor's principal value of largest size. A site's number counts its element's sites in the structure's order."], "caution": "Some of these results are doubtful; see the notes after them.", "values": {"sites": {"Y1": {"Vzz_1e21_V_per_m2": -7.84, "asymmetry": 0.19}, "Y2": {"Vzz_1e21_V_per_m2": -0.77, "asymmetry": 0.65}, "Rh1": {"Vzz_1e21_V_per_m2": -7.09, "asymmetry": 0.81}, "Rh2": {"Vzz_1e21_V_per_m2": 3.78, "asymmetry": 0.42}, "Rh3": {"Vzz_1e21_V_per_m2": -2.4, "asymmetry": 0.45}, "Rh4": {"Vzz_1e21_V_per_m2": -4.55, "asymmetry": 0.48}, "P1": {"Vzz_1e21_V_per_m2": -1.33, "asymmetry": 0.12, "Vzz_axis": "at 62° to its shortest bond (to Rh)"}, "P2": {"Vzz_1e21_V_per_m2": -2.11, "asymmetry": 0.81, "Vzz_axis": "towards a neighbouring Rh"}}}, "structure": {"cell": {"a": 14.892, "b": 3.928, "c": 9.132, "beta": 124.62}, "sites": [["Y", "2a", 0, 0, 0], ["Y", "4i", 0.3297, 0, 0.3327], ["Rh", "2c", 0, 0, 0.5], ["Rh", "4i", 0.1686, 0, 0.4195], ["Rh", "4i", 0.3012, 0, 0.9518], ["Rh", "4i", 0.4938, 0, 0.7314], ["P", "4i", 0.1091, 0, 0.8258], ["P", "4i", 0.3329, 0, 0.7244]], "relaxed_in": "r²SCAN", "starting_structure": "a calculated one from the Alexandria database"}, "ground_state": {"method": "r²SCAN", "program": "dft", "energy_above_hull_meV_per_atom": 10, "magnetic_order": "none"}, "notes_on_the_results": {"notes": ["By Löwdin's projections, P1's p orbital along the axis of Vzz holds 1.24 electrons, and the two across it 1.21 each on average; P2's p orbital along the axis of Vzz holds 1.23 electrons, and the two across it 1.19 each on average. These counts move charge from anions to cations, so they compare only between sites with like neighbours, and to about 0.03 electron. In our tests an imbalance of under 0.2 electron followed the gradient poorly.", "At Y1, Y2, Rh1, Rh2, Rh3 and Rh4, a coarser mesh of k-points may change the gradient by up to a quarter, or by 0.04 × 10²¹ V/m² where it is small.", "Where the asymmetry is near 1, Vzz's sign and axis say little."]}, "run_times": {"this_property": ["r²SCAN single point with electric field gradients, 2 runs (14 atoms): 17 s (432 k-points) and 44 s (960 k-points) on 16 vCPUs.", "r²SCAN single point (14 atoms, 432 k-points): 29 s on 16 vCPUs (AMD EPYC).", "Together these used 24 vCPU-minutes."]}}